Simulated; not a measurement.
{"formula": "Ba2TiO4", "space_group": "I4/mmm", "property": "band gap under pressure", "method": {"name": "r²SCAN, from cells of slightly less and more volume with the shape and atoms relaxed, at 0 K", "program": "dft", "known_error": "In our tests of r²SCAN on nine mostly stiff crystals without moments, the gap's dE/d ln V was on average 1.0 eV from the measured one and its dE/dP 7 meV per GPa, though a soft crystal's error per GPa can be many times that."}, "notes": ["The remaining notes are on the crystal's structure and ground state.", "The gap in r²SCAN is typically 20 to 30% too narrow, by our tests."], "caution": "Some of these results are doubtful; see the notes after them.", "values": {"gap_slope_with_pressure_meV_per_GPa": 3.8, "gap_slope_with_log_volume_eV": -0.44, "least_direct_gap_slope_with_log_volume_eV": -0.84, "hydrostatic_bulk_modulus_GPa": 113}, "structure": {"cell": {"a": 4.006, "c": 13.346}, "sites": [["Ba", "4e", 0, 0, 0.3554], ["Ti", "2a", 0, 0, 0], ["O", "4c", 0, 0.5, 0], ["O", "4e", 0, 0, 0.1478]], "relaxed_in": "r²SCAN", "starting_structure": "a calculated one from the Alexandria database"}, "ground_state": {"method": "r²SCAN", "program": "dft", "energy_above_hull_meV_per_atom": 15, "band_gap_eV": 2.2, "magnetic_order": "none"}, "notes_on_the_results": {"notes": ["With 2% less and more volume (steps of 0.02 in ln V), and the shape and atoms relaxed, the pressure changes by +2.41 and −2.12 GPa, which is a bulk modulus of 113 GPa. Each 1% of volume changes a by 0.29% and c by 0.42%.", "The r²SCAN gap changes by +8 meV when squeezed and by −9 meV when stretched, so dE/d ln V is −0.44 eV and dE/dP is 3.8 meV per GPa.", "The least direct gap changes by +17 meV when squeezed and by −17 meV when stretched, so its dE/d ln V is −0.84 eV and its dE/dP is 7.4 meV per GPa.", "A slope of under 1 eV in the volume is within the method's error, so even its sign is unsure.", "The remaining notes are on the crystal's structure and ground state.", "The crystal lies 15 meV per atom above another structure of this formula, a measured one (COD 2107242) in space group P2_1/c."]}, "run_times": {"this_property": ["r²SCAN relaxation in a fixed cell, 5 runs (7 atoms, 400 k-points): from 9 s (3 steps) to 20 s (4 steps) on 4 vCPUs (AMD EPYC), summing to 67 s.", "r²SCAN single point with band energies, 3 runs (7 atoms, 100 k-points, bands at 41 k-points): 8 to 10 s each on 4 vCPUs (AMD EPYC), summing to 26 s.", "Together these used 6.2 vCPU-minutes."]}}